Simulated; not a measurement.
{"formula": "KAgHfTe2Se", "space_group": "P2_1/m", "property": "point defect", "of": {"defect": "Hf vacancy"}, "method": {"name": "HSE06 supercell at one k-point, with the atoms held where r²SCAN+rVV10 left them after a search in PBEsol, and corrected for its size", "program": "VASP 6.6.1, with our DFT code for the band gap and the permittivities, our DFT code for the step to the valence-band top, our DFT code for the search for higher spins, and pydefect 0.10.1 for the correction", "known_error": "This sort of defect wasn't checked systematically, but donors' levels deeper than 0.1 eV were 0.3 eV from measured ones on average, and anion vacancies' 0.5 eV. Any check of this hybrid's levels against measurement, here or in the notes, used r²SCAN's step from the supercell's highest filled level to the valence-band top. None was repeated with the hybrid's own step, which is used here. That step is calculated in our DFT code, and is taken to be the same in VASP."}, "notes": ["The remaining notes are on the crystal's structure and ground state.", "r²SCAN+rVV10 puts Cu's and Ag's filled d levels too high, so such a compound's gap is typically 0.6 to 1.1 eV too narrow, and can close."], "caution": "Some of these results are doubtful; see the notes after them.", "structure": {"cell": {"a": 8.557, "b": 4.096, "c": 10.297, "beta": 109.94}, "sites": [["K", "2e", 0.2404, 0.25, 0.2254], ["Ag", "2e", 0.4261, 0.25, 0.8989], ["Hf", "2e", 0.8219, 0.25, 0.3454], ["Te", "2e", 0.4067, 0.25, 0.6268], ["Te", "2e", 0.7803, 0.25, 0.0597], ["Se", "2e", 0.9594, 0.25, 0.627]], "relaxed_in": "r²SCAN+rVV10", "starting_structure": "a calculated one from the Open Quantum Materials Database"}, "values": {"host_band_gap_eV": 0.62, "stable_charges": [0, -3], "further_charges_may_be_stable": true, "transition_levels": [{"charges": "0/-3", "above_valence_band_eV": 0.39, "below_conduction_band_eV": 0.23}]}, "ground_state": {"method": "r²SCAN+rVV10", "program": "our DFT code", "energy_above_hull_meV_per_atom": 0, "magnetic_order": "none"}, "notes_on_the_results": {"notes": ["Charges from +2 to −4 were calculated, in a supercell of 48 atoms whose images lie 10.9 Å apart. There, at one mean-value k-point, away from Γ, VASP relaxed 49 defect structures with PBEsol, and then, with r²SCAN+rVV10, the best at each charge that the defect held. A relaxation stops, often at its first step in the second functional, once it is predicted to gain under 4 meV more in the first or 8 meV in the second, and that gain is counted. One that runs out of steps may have up to 50 meV left. The size correction (after Kumagai and Oba) uses a static permittivity of 9 to 25 by axis, from our DFT code's perturbation theory with r²SCAN. That functional gives this crystal a direct gap of only 0.35 eV, so the permittivity is a rough one, from a coarse k-mesh that avoids the points of high symmetry.", "VASP then ran HSE06 on five of the defect's structures and on the perfect cell, with the atoms held. Those are the states that were stable in r²SCAN or might become so, and the hybrid hasn't tested any other charge. The valence-band top is the perfect cell's highest level, moved by HSE06's own step from its k-point to the true top, and the gap of 0.6 eV is HSE06's by our DFT code. These values leave out spin–orbit coupling, which narrows the ground state's gap by 0.04 eV. The step from the perfect cell's highest filled level to the valence-band top is 0.55 eV, by two HSE06 runs in our DFT code on r²SCAN+rVV10's structures: the perfect supercell at its one k-point, and the crystal's own cell on a k-mesh. Having only one k-point shifts that level, usually downwards through the exact exchange, and counting the step from it cancels that error.", "A hybrid can put a charge's structures and spins in another order than r²SCAN+rVV10 does, and tends to favour bonds between anions. So any other one that r²SCAN+rVV10 had relaxed was to be repeated too, if by r²SCAN+rVV10's differences of energy it would come within 0.2 eV of being stable in HSE06, within 0.5 eV at a charge that HSE06 hadn't yet run, or within 0.8 eV where it has more such bonds than r²SCAN+rVV10's choice. That added two runs, at a charge of 0 and −2, but none of them changes the stable states.", "As the Fermi level rises through the gap, the defect's charge goes from 0 to −3. (0/−3) lies 0.39 eV above the valence-band top and 0.23 eV below the conduction-band bottom. It takes more than one electron at once (negative U), and there the charge −1 lies 0.26 eV higher and −2 lies 0.30 eV higher. No positive state was found to be stable in the gap.", "Counting from the valence-band top, the study from r²SCAN+rVV10's energies, in the same gap, has (0/−3) at 0.24 eV. Not all of that study's levels are settled.", "At a charge of −3, with one unpaired electron and 37% of the atoms' spin on one Te, its 3 nearest Se (at first 2.73 Å away) move by up to 0.2 Å outwards and 0.1 Å inwards, and its 3 nearest Te (at first 2.84 to 2.91 Å away) move about 0.1 Å outwards. At a charge of 0, one Te atom nearby moves 2.5 Å, into the empty site, and then has 2 Te at 2.85 Å, 2 Ag at 2.91 Å and 3 Se at 3.22 to 3.40 Å.", "Where a closed shell's last filled and first empty orbitals lay close in energy and were at least partly localised, our DFT code relaxed it in r²SCAN+rVV10 both without spin and as a triplet. For the charge of −2, where they lay 0.11 eV apart, the triplet lies 0.17 eV higher than the closed shell once the spread carriers have moved with the band edges (0.03 eV lower before). So the spin at −2 is unsure in r²SCAN+rVV10. Our DFT code then ran HSE06 on both spins, each held at its own structure in r²SCAN+rVV10. In HSE06 the triplet at −2 is 0.03 eV lower than the closed shell, but the closed shell is kept, since the other's wide orbital gains too much by exchange with itself in so small a cell. That is too near for HSE06 to settle the spin. No state with opposed spins and no net moment was sought.", "At a charge of −2 or above, the vacancy's holes can bond the anions around it in many ways. So further starting structures brought those anions together, or moved one towards the empty site. The most promising new structures, if any, were also relaxed in r²SCAN+rVV10, and count where it finds them clearly lower. A still lower one isn't ruled out. That near the conduction-band bottom, and at so high a charge, (0/−3) may not lie in the gap at all, given the error of the correction for the cell's size.", "At a charge of 0 it has in effect become Te on Hf's site beside a vacancy of Te. No barrier to that change was calculated, so a plain vacancy may persist, with other levels. Only the nearest neighbours are listed, so longer bonds may be left out.", "The closed shell at a charge of −4 didn't come out stable, but may be, since in r²SCAN the size correction and the valence-band top's move to HSE06's come to over two thirds of its level's height."]}, "run_times": {"this_property": ["Our DFT code, r²SCAN single point, 2 runs (12 atoms): 18 s (32 k-points) and 43 s (120 k-points) on 4 vCPUs (Intel Xeon).", "Our DFT code, r²SCAN single point with band energies, 2 runs (12 atoms, 72 k-points): 15 s (bands at 120 k-points) and 21 s (bands at 37 k-points) on 16 vCPUs.", "Our DFT code, r²SCAN single point with band energies (12 atoms, 70 k-points, bands at 4 k-points): 27 s on 4 vCPUs (Intel Xeon).", "Our DFT code, HSE06 single point with band energies, 2 runs (12 atoms, 48 k-points): 6.0 min (bands at 3 k-points) and 6.5 min (bands at 5 k-points) on 16 vCPUs (Intel Xeon).", "Our DFT code, HSE06 single point (12 atoms, 48 k-points): 2.9 min on 16 vCPUs (Intel Xeon).", "Our DFT code, r²SCAN DFPT permittivity and Born charges with their ground state (12 atoms, 30 k-points): 5.8 min on 16 vCPUs (Intel Xeon).", "Our DFT code, r²SCAN DFPT Γ-point phonons with their ground state (12 atoms, 30 k-points): 23 min on 16 vCPUs (Intel Xeon).", "pydefect, finite-size charge corrections, 57 runs: 2 to 4 s each on 4 vCPUs, summing to 2.8 min.", "Our DFT code, r²SCAN+rVV10 relaxation of a supercell's atoms, to compare its spins, 2 runs (47 atoms, 1 k-point): 69 s (2 steps) and 7.2 min (spin-polarised, 3 steps) on 4 vCPUs (Intel Xeon).", "Our DFT code, HSE06 single point of a supercell, to compare its spins, 2 runs (47 atoms, 1 k-point): 2.1 min and 3.4 min (spin-polarised) on 4 vCPUs (Intel Xeon).", "Our DFT code, HSE06 single point of the perfect supercell for the step to the valence-band top (48 atoms, 1 k-point): 35 s on 16 vCPUs (Intel Xeon).", "Our DFT code, HSE06 single point with band edges for the step to the valence-band top (12 atoms, 54 k-points): 37 s on 16 vCPUs (Intel Xeon).", "Its runs, timed or not, include those on the perfect crystal, and the semilocal search for the defect's structures."]}}